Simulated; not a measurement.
{"formula": "Cu2CdGeSe2S2", "space_group": "C2", "property": "point defect", "of": {"defect": "N on S's site"}, "method": {"name": "r²SCAN supercell at one k-point, searched from several starting structures in PBEsol, corrected for its size, and set against HSE06's band edges", "program": "VASP 6.6.1, with our DFT code for the band edges and the permittivity, and pydefect 0.10.1 for the correction", "known_error": "Twenty-four acceptors' levels were 0.26 eV from measured ones on average, and mostly too deep; formation energies were 0.5 eV off for Schottky and Frenkel pairs, nearly all in halides, and a like calculation of neutral oxygen vacancies was 0.8 eV off."}, "notes": ["Charges from +1 to −1 were calculated, in a supercell of 48 atoms whose images lie 10.4 Å apart. There, at one mean-value k-point, away from Γ, VASP relaxed nine defect structures with PBEsol, and then, with r²SCAN, the best at each charge that the defect held. A relaxation stops, often at its first step in the second functional, once it is predicted to gain under 4 meV more in the first or 8 meV in the second, and that gain is counted. One that runs out of steps may have up to 50 meV left. The size correction (after Kumagai and Oba) uses a static permittivity of 11.2 to 11.5 by axis, from our DFT code's perturbation theory with r²SCAN. That functional gives this crystal a direct gap of only 0.44 eV, so the permittivity is a rough one, from a coarse k-mesh that avoids the points of high symmetry.", "N₂ is taken as no richer than at 1000 K and 1 bar, and all else is at 0 K.", "The remaining notes are on the crystal's structure and ground state.", "r²SCAN puts Cu's and Ag's filled d levels too high, so such a compound's gap is typically 0.6 to 1.1 eV too narrow, and can close."], "caution": "Some of these results are doubtful; see the notes after them.", "structure": {"cell": {"a": 12.092, "b": 5.626, "c": 5.64, "beta": 117.02}, "sites": [["Cu", "4c", 0.2505, 0, 0.2798], ["Cd", "2a", 0, 0.4955, 0], ["Ge", "2b", 0, 0.015, 0.5], ["Se", "4c", 0.1381, 0.7775, 0.8663], ["S", "4c", 0.1313, 0.2344, 0.4021]], "relaxed_in": "r²SCAN", "starting_structure": "a calculated one from the Open Quantum Materials Database"}, "values": {"host_band_gap_eV": 1.2, "stable_charges": [0, -1], "transition_levels": [{"charges": "0/-1", "above_valence_band_eV": 0.08, "below_conduction_band_eV": 1.12, "kind": "probably a shallow acceptor"}], "formation_energy_with_fermi_level_at_valence_band_top_eV": {"0": 3.08, "-1": 3.16}, "formation_energy_with_fermi_level_in_mid_gap_eV": 2.56, "growth_for_these_energies": {"favours_the_defect": "most", "chemical_potentials_from_elements_at_0_K_eV": {"N": -1.03, "S": -0.71}, "in_equilibrium_with": ["the phases into which the crystal would decompose, in its place", "elemental Ge", "N₂ gas at 1000 K and 1 bar", "solid GeSe₂ from the Materials Project", "solid Cu₅Ge₂S₇ (structure by analogy)", "solid Cu₅Ge₂Se₇ (structure by analogy)"]}, "unpaired_electrons": {"0": 1, "-1": 0}}, "ground_state": {"method": "r²SCAN", "program": "our DFT code", "energy_above_hull_meV_per_atom": 12, "magnetic_order": "none"}, "notes_on_the_results": {"notes": ["Aligned by the mean electrostatic potential, HSE06's valence-band top lies 0.59 eV below r²SCAN's, and its conduction-band bottom 0.15 eV above r²SCAN's, whose gap is 0.46 eV with the supercell's settings. Unless it is said below, a deep level stays put while those edges move, so its depth changes by that edge's shift.", "At a charge of 0 the hole has a wide orbital made of the band's own states, so that hole's energy is counted from the valence-band top, and moves with it from r²SCAN to HSE06.", "At a charge of −1, it has 1 Ge at 1.83 Å, 2 Cu at 1.97 Å and 1 Cd at 2.21 Å, where S had 2 Cu at 2.28 Å, 1 Ge at 2.27 Å and 1 Cd at 2.56 Å. At a charge of 0, with one unpaired electron and 44% of the atoms' spin on two Cu and one N, it has 1 Ge at 1.84 Å, 2 Cu at 1.96 Å and 1 Cd at 2.22 Å, where S had 2 Cu at 2.28 Å, 1 Ge at 2.27 Å and 1 Cd at 2.56 Å.", "These energies put the crystal 12 meV per atom above its competing phases of other formulas, which is within the functional's error, so it is taken as level with them, which narrows the chemical potentials' range or fixes them.", "With the Fermi level at the valence-band top, the formation energy is 3.39 eV at a charge of +1. By these runs that charge is never stable, and in a larger cell the defect may not keep it.", "The level (0/−1) is probably shallow, since nearly all of its depth is the correction for the cell's size. Only the nearest neighbours are listed, so longer bonds may be left out."]}, "run_times": {"this_property": ["Our DFT code, r²SCAN single point (8 atoms, 60 k-points): 11 s on 4 vCPUs (Intel Xeon 6975P-C).", "Our DFT code, HSE06 single point with band energies (8 atoms, 5×5×5 k-mesh, bands at 2 k-points): 2.0 min on 16 vCPUs (AMD EPYC).", "Our DFT code, r²SCAN single point with band energies (8 atoms, 5×5×5 k-mesh, bands at 4 k-points): 14 s on 4 vCPUs (AMD EPYC).", "Our DFT code, r²SCAN DFPT permittivity and Born charges with their ground state (8 atoms, 48 k-points): 1.8 min on 16 vCPUs (AMD EPYC).", "Our DFT code, r²SCAN DFPT Γ-point phonons with their ground state (8 atoms, 48 k-points): 12 min on 16 vCPUs (AMD EPYC).", "pydefect, finite-size charge corrections, 9 runs: 2 s each on 4 vCPUs, summing to 18 s.", "Its runs, timed or not, include those on the perfect crystal, and any on an element, but not those behind its hull of competing phases."]}}